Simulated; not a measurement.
{"formula": "Cs3SmTb2Te6", "space_group": "C2/m", "property": "band gap", "method": {"name": "HSE06, without phonons or spin–orbit coupling, but for the values that name the coupling", "program": "our DFT code", "known_error": "In our tests on six semiconductors with 4f electrons in the core, HSE06's gap was narrower than the measured one, mostly an edge of absorption, by 0.35 eV on average and by up to 0.6."}, "notes": ["HSE06's band edges were sought on its k-mesh, at points where the ground state's bands lie at or near their edges, and where its own levels pointed to a narrower gap. So a place that symmetry doesn't fix is usually taken from those bands, and is only rough.", "Real 4f levels can lie within the gap, and absorb light below it.", "Coordinates of k are in the reciprocal axes of the conventional cell.", "The remaining notes are on the crystal's structure and ground state.", "Sm and Tb are calculated as trivalent, with their 4f electrons held in the core, so those moments and levels are left out. Their PAW files are pslibrary's, regenerated with an added f projector that was set by agreement with VASP.", "Sm's empty 4f level may really lie below the conduction band, and narrow the gap.", "The ground state's values with spin–orbit coupling are our DFT code's without it, plus the changes that VASP finds in r²SCAN, since our DFT code can't add it with our PAW files that hold 4f electrons in the core."], "caution": "The crystal's structure or ground state is in some doubt; see the notes after the results.", "values": {"band_gap_eV": 1.87, "gap_type": "indirect", "valence_top_at": "Γ", "conduction_bottom_at": "zone-boundary point k = (0.5, 0.5, −0.5)", "least_direct_gap_eV": 2.49, "least_direct_gap_at": "near k = (0.51, 0.3, −0.45)", "band_gap_with_spin_orbit_eV": 1.57, "least_direct_gap_with_spin_orbit_eV": 2.36}, "structure": {"cell": {"a": 7.843, "b": 13.584, "c": 9.241, "beta": 106.43}, "sites": [["Cs", "2a", 0, 0, 0], ["Cs", "4g", 0, 0.3348, 0], ["Sm", "2d", 0, 0.5, 0.5], ["Tb", "4h", 0, 0.1668, 0.5], ["Te", "4i", 0.2271, 0, 0.6925], ["Te", "8j", 0.2329, 0.3315, 0.6932]], "relaxed_in": "r²SCAN+rVV10", "starting_structure": "a calculated one from the Alexandria database"}, "ground_state": {"method": "r²SCAN+rVV10", "program": "our DFT code", "energy_above_hull_meV_per_atom": 1, "band_gap_eV": 1.49, "band_gap_with_spin_orbit_eV": 1.2, "magnetic_order_without_4f_moments": "none"}, "notes_on_the_results": {"notes": ["The gap with spin–orbit coupling is HSE06's, less the 0.30 eV that the coupling takes from the gap in VASP's r²SCAN on this structure. That is only an estimate, and may be too wide, since VASP's band edges weren't searched for. The least direct gap with it is estimated in the same way. The coupling can't be added in our DFT code, since our PAW files with 4f electrons in the core are only scalar-relativistic.", "The remaining notes are on the crystal's structure and ground state.", "The ground state's band edges weren't searched for again with spin–orbit coupling, so its gap with that may be too wide."]}, "run_times": {"this_property": ["Our DFT code, HSE06 single point with band energies (12 atoms, 36 k-points, bands at 4 k-points): 3.4 min on 32 vCPUs (Intel Xeon)."]}}